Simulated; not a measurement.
{"formula": "Sc4FeIn", "space_group": "C2/c", "property": "orbital make-up of the electronic states", "method": {"name": "r²SCAN, with Löwdin's projections of the states", "program": "our DFT code", "known_error": "In our tests on 61 crystals, our DFT code and VASP agreed within 0.05 eV on a centre and 1 point on a share nine times in ten, but another choice of orbitals often changes a share by 10 to 60% of itself, and typically moves a centre by 0.1 eV, or by 0.3 for an early metal's d and 0.7 for a metal's p."}, "notes": ["Our DFT code projects the states on free atoms' orbitals, made orthogonal by Löwdin's method, and our own script averages over energy, so counts and shares are approximate.", "A shell's centre is the mean energy of the middle 80% of its filled states, over all its element's atoms, and its marks are the means around their 10% and 90% points. Its count includes its share of the bonds, so a formally empty shell has one too.", "Energies are from the Fermi level, and states are counted down to −12 eV, or −17 for Sc 3d, In 5s and In 5p. A shell may have gaps between its marks, so its centre is a mean and needn't be a level. Weight in a distant band can pull a mark far out, and the centre too.", "Densities of states are of both spins, and are converged to about 5%, except beside narrow peaks and in dips. Those at the Fermi level are averaged over about 0.1 eV, so beside a steep edge they take in its tail.", "The rest of the states lies in shells that aren't named, such as most elements' outer s, or in no orbital, as between the atoms. Most metals' empty p shells aren't projected on, so their neighbours' counts and shares take in part of that weight.", "The d shell of Sc is wide enough to take in part of the neighbours' states, so its weight in the filled states and at the Fermi level can be too high.", "These states are calculated without spin–orbit coupling, which would split In 5p.", "The remaining notes are on the crystal's structure and ground state.", "r²SCAN puts the magnetic metals Cr, Fe and Co too low in energy beside many of their compounds, so one that has been made can seem unstable, most of all where that element is among its competing phases.", "r²SCAN can give a metal moments that are too large, or that the real one lacks, and can choose the wrong order."], "caution": "The crystal's structure or ground state is in some doubt; see the notes after the results.", "structure": {"cell": {"a": 8.257, "b": 12.486, "c": 5.497, "beta": 109.25}, "sites": [["Sc", "8f", 0.1088, 0.1683, 0.0564], ["Sc", "8f", 0.2206, 0.4252, 0.3632], ["Fe", "4e", 0, 0.0009, 0.25], ["In", "4e", 0, 0.6291, 0.25]], "relaxed_in": "r²SCAN", "starting_structure": "a calculated one from the Alexandria database"}, "values": {"filled_shells": {"Sc 3d": {"electrons_per_atom": 1.8, "centre_eV": -1.31, "lower_mark_eV": -3.3, "upper_mark_eV": -0.2}, "Fe 3d": {"electrons_per_atom": 6.9, "centre_eV": -2.23, "lower_mark_eV": -3.1, "upper_mark_eV": -0.8}, "In 5s": {"electrons_per_atom": 1.3, "centre_eV": -5.8, "lower_mark_eV": -6.8, "upper_mark_eV": -3.1}, "In 5p": {"electrons_per_atom": 3.0, "centre_eV": -1.82, "lower_mark_eV": -3.5, "upper_mark_eV": -0.5}}, "states_at_the_fermi_level_per_eV_per_atom": 0.86, "mean_states_per_eV_per_atom_in_ranges_from_the_fermi_level": {"−1.5 to 0 eV": 0.94, "−0.3 to 0 eV": 0.82, "0 to 0.3 eV": 0.87, "0 to 1.5 eV": 1.19}, "shares_at_the_fermi_level_percent": {"Sc 3d": 66, "Fe 3d": 11, "In 5p": 9, "the rest": 15}, "states_at_the_fermi_level_per_eV_per_atom_of_its_element": {"Sc 3d": 0.85, "Fe 3d": 0.56, "In 5s": 0.016, "In 5p": 0.45}}, "ground_state": {"method": "r²SCAN", "program": "our DFT code", "energy_above_hull_meV_per_atom": 100, "magnetic_order": "ferrimagnetic", "kind_of_order_is_decided_in_this_method": false}, "notes_on_the_results": {"notes": ["Within 1.5 eV of the Fermi level the density of states, per eV and atom and averaged over about 0.1 eV, is highest (1.44) at +1.05 eV. Within 1.5 eV of the Fermi level it is lowest (0.79) at +0.25 eV.", "The remaining notes are on the crystal's structure and ground state.", "The magnetic order is undecided, since the lowest states are too close to rank with confidence."]}, "run_times": {"this_property": ["Our DFT code, r²SCAN single point with density of states (12 atoms, 252 k-points, 1,300-point k-mesh for the density of states, spin-polarised): 2.7 min on 16 vCPUs (Intel Xeon)."]}}